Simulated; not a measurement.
{"series": "Cr on Ga's site in different crystals, at a charge of −1, as a scatterer of heat", "what_changes": "the host, in order of its own conductivity", "about": "These values are gathered from the members' own records, and the series may have further members that aren't given here. A pair of members is compared in the methods that have both. The methods disagree on it if two put it in opposite orders, each by more than any stated margin, and it's otherwise too close to tell if one is within that margin. Signs are counted likewise. A percentage is null where the mean size is within the margin. Agreement between methods doesn't show that they're right.", "quantities": [{"quantity": "the thermal resistivity that 1e20 defects per cm³ add at 300 K, in m K/kW", "methods_and_checks": ["Each value is from VASP's force constants in that method, our T-matrix for one defect, and phono3py's Boltzmann equation, with our own sum over the three lowest branches. HSE06 and PBEsol take part of their force constants from r²SCAN, so the three aren't independent. Scattering by free carriers is left out, and for dopants that give them the measured added resistivity is typically four times r²SCAN's. For other impurities r²SCAN's is typically off by a factor of 1.6, either way. Both missed our pass mark of 1.5. Defects nearly always lower the conductivity, so the tally of signs says little here."], "members": [{"member": "GaAs", "note": "It's rough in r²SCAN and HSE06, for a reason that its own record gives.", "r²SCAN": 35.7, "HSE06": 30.1}, {"member": "GaP", "note": "It's rough in every method, for a reason that its own record gives.", "r²SCAN": 33.1, "HSE06": 23.8, "PBEsol": 34.2}], "agreement": {"all methods": {"on_each_member's_sign": {"agree": 2, "disagree": 0}, "on_each_pair's_order": {"agree": 1, "disagree": 0}}, "HSE06 against r²SCAN": {"on_each_member's_sign": {"agree": 2, "disagree": 0}, "on_each_pair's_order": {"agree": 1, "disagree": 0}, "mean_difference": -7.45, "mean_absolute_difference_as_percent_of_the_mean_size": 21.7, "mean_absolute_difference_in_changes_between_members_as_percent_of_their_mean_size": 142.3}}}, {"quantity": "the fall in the conductivity, as a mean over directions, at 300 K with 1e20 defects per cm³, in per cent", "methods_and_checks": ["Each value is from VASP's force constants in that method, our T-matrix for one defect, and phono3py's Boltzmann equation, with our own sum over the three lowest branches. HSE06 and PBEsol take part of their force constants from r²SCAN, so the three aren't independent. Scattering by free carriers is left out, and for dopants that give them the measured added resistivity is typically four times r²SCAN's. For other impurities r²SCAN's is typically off by a factor of 1.6, either way. Both missed our pass mark of 1.5. Defects nearly always lower the conductivity, so the tally of signs says little here."], "members": [{"member": "GaAs", "note": "It's rough in r²SCAN and HSE06, for a reason that its own record gives.", "r²SCAN": 60.7, "HSE06": 58.6}, {"member": "GaP", "note": "It's rough in every method, for a reason that its own record gives.", "r²SCAN": 77.2, "HSE06": 72.9, "PBEsol": 77.1}], "agreement": {"margin": 1.0, "all methods": {"on_each_member's_sign": {"agree": 2, "disagree": 0}, "on_each_pair's_order": {"agree": 1, "disagree": 0}}, "HSE06 against r²SCAN": {"on_each_member's_sign": {"agree": 2, "disagree": 0}, "on_each_pair's_order": {"agree": 1, "disagree": 0}, "mean_difference": -3.2, "mean_absolute_difference_as_percent_of_the_mean_size": 4.6, "mean_absolute_difference_in_changes_between_members_as_percent_of_their_mean_size": 13.3}}}, {"quantity": "the guest's mean stiffness against being moved alone, as a change in per cent from that of the atom that it replaces", "methods_and_checks": ["Each value is from VASP's force constants in that method, our T-matrix for one defect, and phono3py's Boltzmann equation, with our own sum over the three lowest branches. HSE06 and PBEsol take part of their force constants from r²SCAN, so the three aren't independent. Scattering by free carriers is left out, and for dopants that give them the measured added resistivity is typically four times r²SCAN's. For other impurities r²SCAN's is typically off by a factor of 1.6, either way. Both missed our pass mark of 1.5."], "members": [{"member": "GaAs", "note": "It's rough in r²SCAN and HSE06, for a reason that its own record gives.", "r²SCAN": -6.0, "HSE06": -11.0}, {"member": "GaP", "note": "It's rough in every method, for a reason that its own record gives.", "r²SCAN": -9.0, "HSE06": -13.0, "PBEsol": 0.0}], "agreement": {"margin": 2.0, "all methods": {"on_each_member's_sign": {"agree": 1, "disagree": 0, "too_close_to_tell": 1}, "on_each_pair's_order": {"agree": 0, "disagree": 0, "too_close_to_tell": 1}}, "HSE06 against r²SCAN": {"on_each_member's_sign": {"agree": 2, "disagree": 0}, "on_each_pair's_order": {"agree": 0, "disagree": 0, "too_close_to_tell": 1}, "mean_difference": -4.5, "mean_absolute_difference_as_percent_of_the_mean_size": 60.0, "mean_absolute_difference_in_changes_between_members_as_percent_of_their_mean_size": 33.3}}}]}